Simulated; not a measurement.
{"material": "amorphous Ni₆₆W₃₄", "family": "amorphous metals", "design": {"base": "Ni", "second": "W", "second_percent": 34, "third": null, "third_percent": 0, "fourth": null, "fourth_percent": 0}, "nominal_atomic_percent": {"Ni": 66.0, "W": 34.0}, "method": "The learned potential PET-MAD-S 1.6 cooled 6 melts of about 100 atoms (starting temperature 2000 to 2300 K) at 18 to 160 K/ps, with its pressure corrected to DFT's, to 45% of their starting temperature, and then to 300 K in a few ps. r²SCAN then relaxed each glass's atoms and volume at 0 K. So fast a quench leaves more disorder than a real glass has, and the composition may really crystallise or unmix. VASP then calculated the cells in r²SCAN at one k-point, without spin. A cell counts as relaxed if no force is over 0.15 eV/Å. For the moduli, our DFT code relaxed the atoms of each cell further, to a tolerance of 0.01 eV/Å, in r²SCAN at one k-point, at VASP's volume and with spin treated as in VASP. In the cells that gave moduli, no atom moved by more than 0.07 Å. Our DFT code then relaxed the atoms again under each of six strains, at ±1%. A cell gives no moduli if an atom then moves by over 0.15 Å. The cells that stay elastic may be stiffer than the others. One k-point is coarse for a metal, so a finer mesh could move the moduli either way. The moduli are Voigt's averages, an upper bound. Neighbours are counted within the mean of their solid-angle shells, and their means are over the atoms. The mean bond length averages each kind of bond's median. In the list of neighbours alone, the pairs of W with any metal are instead counted up to the first minimum in each pair's radial distribution function, pooled over our metallic glasses: 3.42 Å for Ni–W and 3.74 Å for W–W. Those minima are broad, and cutoffs that were 0.1 Å shorter would lower the count around W by 3%. The longest of those pairs needn't touch. The solid-angle shells leave out a large atom's furthest neighbours, so the mean coordination number is under this list's average of 12.9, and the mean bond length is shorter than it would be over this list's pairs. Counts up to those minima weren't in the check against measurements. The formation energy is from the elements' crystals and molecules, whose runs had their own cutoff and k-meshes, with no correction.", "check_against_measurements": {"summary": "Against measurements on amorphous metals, this method's mean error, and its root-mean-square error in a change, were: density 3% high and 9% (31 cases); Young's modulus 9% low and 17% (58 cases, and 2 with no value). Over amorphous materials of all sorts, they were 1% high and 2% for 50 bond lengths, and 1% high and 13% for 53 coordination numbers. No formation energy or thermal conductivity was compared. Magnetisations were compared almost only for alloys rich in Fe, Co and Ni. The spins start parallel, so a dilute alloy can keep a moment here and really be no ferromagnet, as Co₄₅Y₅₅ did, with 0.12 T. Moduli for which DFT relaxed the atoms under strain, as here, weren't compared with measurements. In those that were, a learned potential proposed how the atoms shift, which relaxes them less fully, and so gives stiffer values. So this record's method is probably further below measured moduli, on average, than that comparison shows.", "properties": {"density": {"bar": "missed, with an error in a change of 9%, against a bar of 5.5% and 80% for predicting no change", "least_change_taken_as_resolved": "10%"}, "Young's modulus": {"bar": "unchecked", "least_change_taken_as_resolved": "22%"}}}, "density_g_per_cm3": {"mean": 13.574, "standard_error": 0.015, "cells": 6}, "youngs_modulus_gpa": {"mean": 155.72, "standard_error": 6.737, "cells": 5}, "mean_coordination": {"mean": 12.24, "standard_error": 0.03, "cells": 6}, "mean_bond_length_angstrom": {"mean": 2.592, "standard_error": 0.002, "cells": 6}, "formation_energy_ev_per_atom": {"mean": 0.152, "standard_error": 0.005, "cells": 6}, "reuss_lower_bound_on_youngs_modulus_gpa": 141.296, "neighbours": {"Ni": {"Ni": {"number": 6.96, "median_distance_angstrom": 2.492}, "W": {"number": 5.043, "median_distance_angstrom": 2.623}}, "W": {"Ni": {"number": 9.789, "median_distance_angstrom": 2.623}, "W": {"number": 4.902, "median_distance_angstrom": 2.928}}}, "notes_on_the_results": {"remarks": ["5 of the 6 melts showed Bragg peaks at first, and ended amorphous only when cooled again, faster.", "Cell 3 gave no elastic constants. An atom moved by over 0.15 Å under a strain of 1%, which doesn't count as elastic."]}, "run_times": ["tight r²SCAN relaxation in our DFT code, 6 runs (100 atoms): 26 to 65 s each on 16 vCPUs (AMD EPYC).", "r²SCAN relaxations in our DFT code at a strain of each sign, 31 runs (100 atoms): 51 to 202 s each on 16 vCPUs (AMD EPYC, Intel Xeon)."]}